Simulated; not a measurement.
{"formula": "Sr2YMn3O8", "space_group": "P4/mmm", "property": "phonon spectrum", "method": {"name": "harmonic phonons by finite displacements in r²SCAN+U", "program": "The DFT code for the forces and phonopy 4.13 for the interpolation, with our own scripts for the force constants and sums", "known_error": "In our tests on crystals that r²SCAN makes magnetic metals, the highest optical frequency at Γ, without any longitudinal shift, was typically 4% from the measured one and at worst 19% (12 crystals), but it gave a stable ferromagnet (hcp Co) a large imaginary mode in two programs."}, "notes": ["The force constants are from frozen waves at 6 distinct wavevectors, on a superlattice that is at least 7 Å across.", "The electrons are smeared by 0.15 eV, which weakens any anomaly that comes from the Fermi surface.", "On a superlattice under 10 Å across the displacements may be off by 5% or more, since it has few of the long waves on which they rest.", "The sums over the modes are given whether or not the crystal survives to each temperature, and leave out anharmonicity, thermal expansion, the electrons' part and the spins' part.", "The k-points can move a metal's low modes far: in our tests a denser mesh raised one by half in one metal, and made a large imaginary one real in another.", "An instability that the Fermi surface causes between the calculated wavevectors could be missed, as could a weak one to a uniform strain.", "The Debye temperature is that of a Debye spectrum with the same mean frequency, and can lie far from the usual one, which rests on the sound waves.", "The dispersion's lines are in the reciprocal axes of the conventional cell, and run from Γ up to the wave that doubles the primitive cell. A point with * is interpolated, which is least sure for the lowest branches, and can make a real mode imaginary. On a superlattice under 10 Å across, a low mode with * can be off by half or more, as one was in our test of HfVGe.", "The remaining notes are on the crystal's structure and ground state.", "r²SCAN+U can choose the wrong magnetic order, or give one to a crystal that really has none."], "caution": "Some of these results are doubtful; see the notes after them.", "structure": {"cell": {"a": 3.859, "c": 11.488}, "sites": [["Sr", "2g", 0, 0, 0.3439], ["Y", "1a", 0, 0, 0], ["Mn", "1d", 0.5, 0.5, 0.5], ["Mn", "2h", 0.5, 0.5, 0.158], ["O", "2e", 0, 0.5, 0.5], ["O", "2h", 0.5, 0.5, 0.3298], ["O", "4i", 0, 0.5, 0.1223]], "relaxed_in": "r²SCAN+U (U = 1.7 eV on Mn)", "starting_structure": "a guess, made by putting other elements into a known structure and scaling its cell"}, "values": {"has_imaginary_modes": false, "highest_frequency_cm-1": 577, "optical_frequencies_at_gamma_cm-1": [77, 77, 101, 101, 101, 108, 144, 144, 162, 167, 167, 193, 193, 204, 227, 263, 263, 268, 278, 278, 301, 306, 317, 339, 339, 354, 354, 375, 375, 445, 446, 552, 554, 554, 561, 561, 563, 568, 568], "frequencies_at_zone_boundary_cm-1": {"Z": [44, 44, 52, 52, 70, 96, 102, 107, 107, 145, 145, 158, 169, 169, 185, 192, 192, 249, 263, 263, 264, 279, 279, 300, 318, 333, 339, 339, 354, 354, 375, 375, 418, 460, 550, 553, 553, 562, 562, 566, 568, 568], "X": [57, 103, 105, 116, 121, 132, 145, 150, 159, 161, 184, 193, 200, 215, 241, 242, 243, 260, 278, 289, 298, 307, 314, 321, 326, 343, 352, 374, 380, 383, 400, 431, 441, 449, 473, 494, 510, 533, 546, 552, 554, 573], "R": [100, 101, 102, 105, 126, 131, 145, 156, 157, 161, 181, 181, 205, 211, 212, 218, 278, 278, 289, 294, 297, 301, 312, 321, 326, 341, 343, 371, 374, 383, 416, 430, 431, 447, 479, 491, 508, 533, 546, 551, 558, 573], "M": [108, 111, 117, 117, 118, 130, 130, 134, 134, 142, 151, 156, 168, 168, 175, 217, 245, 245, 256, 256, 311, 337, 337, 341, 341, 359, 374, 379, 379, 388, 388, 427, 430, 430, 443, 452, 456, 469, 510, 529, 544, 575], "A": [109, 112, 119, 124, 124, 127, 127, 135, 149, 149, 155, 159, 168, 172, 172, 200, 200, 217, 292, 292, 324, 324, 326, 340, 343, 343, 379, 379, 380, 389, 389, 428, 430, 430, 443, 447, 461, 467, 510, 528, 547, 575]}, "dispersion_cm-1": {"(ζ, 0, 0)": {"ζ = 0": [0, 0, 0, 77, 77, 101, 101, 101, 108, 144, 144, 162, 167, 167, 193, 193, 204, 227, 263, 263, 268, 278, 278, 301, 306, 317, 339, 339, 354, 354, 375, 375, 445, 446, 552, 554, 554, 561, 561, 563, 568, 568], "ζ = 1/4*": [64, 73, 85, 103, 114, 115, 120, 145, 148, 151, 173, 176, 195, 199, 204, 210, 224, 233, 248, 268, 271, 291, 294, 303, 328, 337, 349, 355, 374, 395, 400, 419, 433, 441, 503, 516, 531, 544, 554, 559, 560, 573], "ζ = 1/2": [57, 103, 105, 116, 121, 132, 145, 150, 159, 161, 184, 193, 200, 215, 241, 242, 243, 260, 278, 289, 298, 307, 314, 321, 326, 343, 352, 374, 380, 383, 400, 431, 441, 449, 473, 494, 510, 533, 546, 552, 554, 573]}, "(ζ, ζ, 0)": {"ζ = 0": [0, 0, 0, 77, 77, 101, 101, 101, 108, 144, 144, 162, 167, 167, 193, 193, 204, 227, 263, 263, 268, 278, 278, 301, 306, 317, 339, 339, 354, 354, 375, 375, 445, 446, 552, 554, 554, 561, 561, 563, 568, 568], "ζ = 1/4*": [87, 93, 99, 110, 111, 122, 125, 136, 146, 160, 182, 207, 208, 213, 216, 225, 236, 240, 244, 256, 263, 290, 314, 321, 326, 343, 365, 371, 392, 393, 415, 423, 427, 461, 476, 496, 505, 514, 515, 544, 554, 577], "ζ = 1/2": [108, 111, 117, 117, 118, 130, 130, 134, 134, 142, 151, 156, 168, 168, 175, 217, 245, 245, 256, 256, 311, 337, 337, 341, 341, 359, 374, 379, 379, 388, 388, 427, 430, 430, 443, 452, 456, 469, 510, 529, 544, 575]}, "(0, 0, ζ)": {"ζ = 0": [0, 0, 0, 77, 77, 101, 101, 101, 108, 144, 144, 162, 167, 167, 193, 193, 204, 227, 263, 263, 268, 278, 278, 301, 306, 317, 339, 339, 354, 354, 375, 375, 445, 446, 552, 554, 554, 561, 561, 563, 568, 568], "ζ = 1/4*": [24, 24, 43, 68, 68, 102, 104, 104, 107, 144, 144, 158, 168, 168, 192, 192, 194, 238, 263, 263, 268, 278, 278, 300, 317, 318, 339, 339, 354, 354, 375, 375, 429, 457, 551, 553, 553, 561, 561, 565, 568, 568], "ζ = 1/2": [44, 44, 52, 52, 70, 96, 102, 107, 107, 145, 145, 158, 169, 169, 185, 192, 192, 249, 263, 263, 264, 279, 279, 300, 318, 333, 339, 339, 354, 354, 375, 375, 418, 460, 550, 553, 553, 562, 562, 566, 568, 568]}}, "density_of_states": {"bin_width_cm-1": 40, "percent_of_modes": [0, 2, 9, 12, 8, 9, 8, 7, 8, 8, 6, 5, 5, 8, 3]}, "mean_frequency_cm-1": 302, "mean_frequency_by_element_cm-1": {"Sr": 128, "Y": 171, "Mn": 289, "O": 366}, "debye_temperature_of_the_mean_frequency_K": 579, "widest_gap_cm-1": 0, "zero_point_energy_meV_per_atom": 56.1, "vibrational_free_energy_meV_per_atom": {"50 K": 56, "100 K": 54, "200 K": 44, "298 K": 26, "600 K": -68, "1000 K": -250}, "vibrational_entropy_J_per_K_mol_atoms": {"50 K": 1.2, "100 K": 5.2, "200 K": 14.1, "298 K": 21.6, "600 K": 37.3, "1000 K": 49.6}, "isochoric_heat_capacity_J_per_K_mol_atoms": {"50 K": 3.1, "100 K": 8.9, "200 K": 16.9, "298 K": 20.5, "600 K": 23.7, "1000 K": 24.5}, "isochoric_specific_heat_at_298_K_J_per_g_K": 0.515, "mean_on_site_force_constant_N_per_m": {"Sr": 95, "Y": 174, "Mn": 314, "O": 144}, "rms_displacement_along_one_axis_at_298_K_Å": {"Sr": 0.082, "Y": 0.068, "Mn": 0.06, "O": 0.089}, "rms_displacement_along_one_axis_at_0_K_Å": {"Sr": 0.041, "Y": 0.036, "Mn": 0.036, "O": 0.06}, "rms_displacement_by_axis_at_298_K_Å": {"Sr": {"c": 0.083, "perpendicular to c": 0.082}, "Y": {"c": 0.075, "perpendicular to c": 0.063}, "Mn": {"c": 0.064, "perpendicular to c": 0.058}, "O": {"c": 0.101, "perpendicular to c": 0.083}}}, "ground_state": {"method": "r²SCAN+U", "program": "dft", "energy_above_hull_meV_per_atom": 16, "magnetic_order": "antiferromagnetic", "kind_of_order_is_decided_in_this_method": false}, "notes_on_the_results": {"notes": ["The zone's boundary is listed only where a wave doubles the cell. The softest mode there has 60% of its kinetic energy on Sr, 21% on Mn and 19% on O, and moves the atoms mostly perpendicular to c.", "The spectrum has no gap wider than 6 cm⁻¹.", "It's calculated as a metal, without LO–TO splitting, so if the real crystal has a gap, the top of each band of modes may be too low.", "The forces are those of its calculated antiferromagnetic order at 0 K.", "The remaining notes are on the crystal's structure and ground state.", "The Mn ions lie on a symmetry axis and, by a rough count from the net moment, may have their d level partly filled, and no run started from a Jahn–Teller distortion that alternates from ion to ion. So r²SCAN+U could have missed a gap that needs such a distortion, or an order of the orbitals or charges.", "The crystal comes out as a metal with its U, which suits insulators: a U favours moments, and an order of charges or orbitals that would open a gap can be missed."]}, "run_times": {"this_property": ["r²SCAN+U single point, 45 runs (spin-polarised): from 22 s (28 atoms, 128 k-points) to 3.4 min (56 atoms, 64 k-points) on 16 vCPUs (AMD EPYC), summing to 92 min.", "phonopy, phonon spectrum and thermal properties from given force constants (14 atoms): 2 s on 4 vCPUs (AMD EPYC).", "phonopy, phonon density of states from given force constants (14 atoms): 2 s on 4 vCPUs (AMD EPYC).", "phonopy, phonon dispersion from given force constants (14 atoms): 2 s on 4 vCPUs (AMD EPYC).", "Together these used 25 vCPU-hours."]}}